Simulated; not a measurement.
{"formula": "Sc6WO12", "space_group": "R-3", "property": "surface energy and band edges", "of": {"face": "(1 0 -1 1)", "termination": "2 O, with Sc at 0.16 Å beneath it as cut"}, "method": {"name": "r²SCAN on a slab, with HSE06 for the band edges that are marked so", "program": "dft", "known_error": "In our tests on ten faces, ionisation energies were on average 0.4 eV off in HSE06 and 0.8 in r²SCAN, and up to 1.1 and 1.7 too low (MgO), and seven faces' affinities 0.3 and 0.4 eV off on average, and up to 0.9 and 1.2; the surface energy is untested."}, "notes": ["The band edges are the crystal's own, and leave out the face's states in the gap.", "The cut breaks 21.9 Sc–O (2.11 to 2.17 Å) bonds per nm², for the two new faces together.", "The slab is bare and stoichiometric. A learned potential (PET-OMat) chose its cut and starting positions, from which r²SCAN relaxed it, with its middle held. A reconstruction may have been missed.", "The values leave out spin–orbit coupling.", "The remaining notes are on the crystal's structure and ground state.", "In a wide-gap oxide of Ti, V, Nb, Ta, Mo or W, the gap in r²SCAN is typically 0 to 15% below the measured edge of absorption, by our tests."], "values": {"surface_energy_J_per_m2": 1.47, "ionisation_energy_eV": 7.18, "electron_affinity_eV": 3.55, "ionisation_energy_hse06_eV": 7.93, "electron_affinity_hse06_eV": 3.25, "gap_at_face_eV": 2.99, "filled_surface_states_above_valence_top_eV": 0.64, "tensile_surface_stress_averaged_over_directions_N_per_m": -2.1, "outer_atoms_move_out_from_slab_middle_A": {"O": -0.06}}, "structure": {"cell": {"a": 9.242, "c": 8.728}, "sites": [["Sc", "18f", 0.0331, 0.2498, 0.639], ["W", "3a", 0, 0, 0], ["O", "18f", 0.0243, 0.1847, 0.8796], ["O", "18f", 0.0242, 0.2169, 0.3945]], "relaxed_in": "r²SCAN", "starting_structure": "a calculated one from the Materials Cloud three-dimensional crystals database, as copied in the data set Massive Atomic Diversity", "slab": {"atoms": 57, "thickness_A": 17.7, "surface_cell": {"a": 6.08, "b": 6.08, "gamma": 99.0}}}, "ground_state": {"method": "r²SCAN", "program": "dft", "energy_above_hull_meV_per_atom": 0, "magnetic_order": "none"}, "run_times": {"this_property": ["The learned potential PET-OMat, first guess at the structure, which DFT may not use (19 atoms): 11 s on 4 vCPUs (Intel Xeon).", "The learned potential PET-OMat, screening and relaxations of candidate slabs, 3 runs (at most 128 atoms): from 1.8 min (1 face) to 7.5 min (14 faces) on 16 vCPUs (AMD EPYC), summing to 11 min.", "r²SCAN relaxation in a fixed cell, 6 runs (cell with vacuum): from 71 s (38 atoms, 9 k-points, 8 steps) to 4.0 min (114 atoms, 4 k-points, 8 steps) on 16 vCPUs, summing to 14 min.", "r²SCAN single point, 8 runs (cell with vacuum): from 12 s (76 atoms, 4 k-points) to 80 s (95 atoms, 12 k-points) on 16 vCPUs, summing to 4.4 min.", "r²SCAN single point, 4 runs: from 5 s (19 atoms, 81 k-points) to 40 s (38 atoms, 4 k-points, cell with vacuum) on 4 vCPUs, summing to 67 s.", "r²SCAN single point with band energies, 3 runs (cell with vacuum): from 53 s (57 atoms, 16 k-points, bands at 20 k-points) to 2.4 min (95 atoms, 12 k-points, bands at 20 k-points) on 16 vCPUs (AMD EPYC), summing to 5.6 min.", "r²SCAN single point with band energies, 2 runs (19 atoms, bands at 1 k-point): 7 s (3×3×3 k-mesh) and 10 s (54 k-points) on 4 vCPUs (Intel Xeon).", "HSE06 single point with band energies (19 atoms, 3×3×3 k-mesh, bands at 6 k-points): 1.7 min on 16 vCPUs (Intel Xeon).", "HSE06 single point, 3 runs (4 k-points, cell with vacuum): from 4.7 min (38 atoms) to 9.2 min (76 atoms) on 16 vCPUs, summing to 20 min.", "Together these used 15 vCPU-hours.", "These runs were for 3 cuts of its faces together."]}}